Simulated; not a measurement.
{"formula": "CsScUS5", "space_group": "Cmcm", "property": "electric field gradients and quadrupole couplings", "method": {"name": "r²SCAN+rVV10", "program": "dft", "known_error": "In our tests on 74 crystals, none a known magnet or with a U, 83 quadrupole couplings lay typically 10% from the measured ones, but small ones can be far off, and in four salts with nearly degenerate d orbitals Fe's Mössbauer splittings were mostly 1.6 to 3 times too large."}, "notes": ["The gradients are for atoms at rest. Vzz is the tensor's principal value of largest size. A coupling is the size of eQVzz/h, for the isotope's tabulated quadrupole moment Q (Stone, IAEA, INDC(NDS)-0833, 2021). A site's number counts its element's sites in the structure's order.", "Spin–orbit coupling is left out, which can move the gradients at and beside U. In our tests it moved some heavy elements' by next to nothing, and Bi's in Bi₂Se₃ by over half.", "The gradients are those of the magnetic state, whose order, uneven filling of the orbitals or slight distortion can give a site a gradient or an asymmetry that the structure's symmetry forbids. Where it makes a site's atoms differ, the largest is given. An NQR line leaves out the hyperfine field of that order, which would split it.", "The remaining notes are on the crystal's structure and ground state.", "A partly filled 5f shell has several states in r²SCAN, and a calculation can end in one that is up to 0.1 eV per atom above the lowest, with another gap and another ranking of the magnetic orders.", "The ground state's moments on uranium are the spins alone, without the orbital moments that spin–orbit coupling brings. The real moments on uranium, and their order, may be quite different, or they may vanish.", "r²SCAN puts the filled 5f levels of uranium too high and the empty ones too low, so the real gap may be much wider than r²SCAN's.", "With spin–orbit coupling a gap in r²SCAN+rVV10 is usually too narrow, so it needn't be nearer the real one than the gap without.", "r²SCAN+rVV10 can choose the wrong magnetic order, or give one to a crystal that really has none."], "caution": "Some of these results are doubtful; see the notes after them.", "structure": {"cell": {"a": 3.883, "b": 20.915, "c": 10.113}, "sites": [["Cs", "4c", 0, 0.1619, 0.25], ["Sc", "4a", 0, 0, 0], ["U", "4c", 0, 0.3837, 0.25], ["S", "4c", 0, 0.9777, 0.25], ["S", "8f", 0, 0.1995, 0.6468], ["S", "8f", 0, 0.4177, 0.5153]], "relaxed_in": "r²SCAN+rVV10", "starting_structure": "a calculated one, made by putting other elements into a structure from the Materials Project or the Crystallography Open Database and relaxing it with the learned potential PET-OMat"}, "values": {"sites": {"Cs": {"Vzz_1e21_V_per_m2": 5.95, "asymmetry": 0.12, "isotope": "133Cs", "quadrupole_coupling_size_MHz": 0.494, "highest_NQR_line_MHz": 0.106}, "Sc": {"Vzz_1e21_V_per_m2": 1.56, "asymmetry": 0.9, "Vzz_axis": "along c", "isotope": "45Sc", "quadrupole_coupling_size_MHz": 8.32, "highest_NQR_line_MHz": 1.63}, "U": {"Vzz_1e21_V_per_m2": null}, "S1": {"Vzz_1e21_V_per_m2": -1.28, "asymmetry": 0.52, "isotope": "33S", "quadrupole_coupling_size_MHz": 2.15, "highest_NQR_line_MHz": 1.12}, "S2": {"Vzz_1e21_V_per_m2": 24.1, "asymmetry": 0.02, "isotope": "33S", "quadrupole_coupling_size_MHz": 40.4, "highest_NQR_line_MHz": 20.2}, "S3": {"Vzz_1e21_V_per_m2": -1.61, "asymmetry": 0.34, "isotope": "33S", "quadrupole_coupling_size_MHz": 2.7, "highest_NQR_line_MHz": 1.37}}}, "ground_state": {"method": "r²SCAN+rVV10", "program": "dft", "energy_above_hull_meV_per_atom": 0, "magnetic_order": "antiferromagnetic"}, "notes_on_the_results": {"notes": ["In 10²¹ V/m², Vzz comes out as −24.8 (asymmetry 0.17) at U. That isn't given as a value, since the f shell may be partly filled, and this calculation can't be relied on for which of its orbitals are filled.", "Where the asymmetry is near 1, Vzz's sign and axis say little."]}, "run_times": {"this_property": ["r²SCAN+rVV10 single point with electric field gradients (32 atoms, 80 k-points, spin-polarised): 14 min on 16 vCPUs (AMD EPYC)."]}}